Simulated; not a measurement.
{"material": "amorphous Ta₅₂Nb₄₁Ge₇ oxide", "nominal_atomic_percent": {"Ge": 2.02, "Nb": 11.83, "O": 71.14, "Ta": 15.01}, "how_its_cells_were_made": "The learned potential PET-MAD-S 1.6 cooled 6 melts of about 97 atoms (starting temperature 4100 to 4400 K) at 90 to 98 K/ps, with its pressure corrected to DFT's, to 45% of their starting temperature, and then to 300 K in a few ps. VASP, in r²SCAN+rVV10 without spin, then relaxed each glass's atoms and volume at 0 K. Springs kept the hot anions from pairing. So fast a quench leaves more disorder than a real glass has, and the composition may really crystallise or unmix.", "cell": "Number 6 of 6. One cell's values scatter about the glass's.", "atoms_in_the_cell": {"Ge": 2, "Nb": 12, "O": 69, "Ta": 14}, "structure": {"method": "A learned potential's quench, last relaxed in r²SCAN+rVV10 by our DFT code.", "cubic_cell_side_angstrom": 11.333, "positions_angstrom": {"Ge": [[7.35, 8.36, 2.27], [4.39, 10.06, 3.6]], "Nb": [[1.4, 6.16, 7.37], [1.79, 0.43, 4.44], [10.67, 11.19, 8.47], [10.17, 9.79, 3.94], [5.64, 7.65, 10.07], [7.28, 9.18, 5.52], [7.99, 10.61, 9.71], [7.44, 4.42, 9.19], [10.52, 7.39, 1.71], [6.0, 6.44, 6.46], [2.86, 7.77, 1.28], [9.75, 6.98, 5.48]], "O": [[9.48, 5.12, 5.33], [5.71, 9.39, 4.47], [10.2, 5.61, 2.49], [0.13, 1.61, 8.45], [10.52, 9.35, 2.16], [10.22, 2.57, 2.27], [10.52, 7.61, 3.91], [0.4, 3.83, 10.09], [1.45, 1.85, 5.55], [5.53, 11.2, 10.67], [7.99, 11.1, 0.28], [8.8, 2.73, 7.93], [2.86, 0.56, 0.34], [6.92, 9.01, 10.04], [2.61, 6.14, 0.13], [3.47, 3.23, 6.82], [2.08, 5.28, 5.92], [4.9, 7.61, 0.36], [4.0, 4.38, 4.21], [0.5, 10.38, 4.68], [6.81, 2.48, 6.11], [2.31, 7.82, 7.32], [6.34, 8.3, 6.99], [8.64, 7.72, 1.29], [4.8, 6.9, 5.12], [6.75, 6.12, 9.62], [4.75, 0.13, 2.56], [7.81, 7.17, 5.47], [7.34, 1.12, 2.47], [7.37, 10.98, 5.95], [0.94, 4.46, 1.04], [2.4, 8.76, 10.97], [9.67, 0.4, 9.93], [3.37, 3.27, 1.33], [0.0, 4.5, 7.48], [6.27, 9.62, 1.69], [1.13, 7.64, 1.94], [9.25, 4.51, 9.57], [10.98, 6.61, 0.07], [1.05, 7.09, 9.33], [5.71, 4.73, 1.91], [6.89, 3.59, 10.87], [9.56, 0.19, 3.73], [3.17, 10.55, 8.96], [3.31, 10.72, 4.82], [11.03, 7.0, 6.8], [3.6, 6.49, 2.56], [3.33, 1.99, 3.89], [6.4, 5.08, 4.93], [9.17, 9.72, 8.64], [3.74, 2.18, 9.39], [3.46, 9.14, 2.47], [7.46, 5.08, 7.18], [9.37, 9.09, 5.68], [1.12, 3.95, 3.91], [7.23, 0.49, 8.48], [5.91, 3.41, 8.46], [0.71, 9.89, 8.66], [1.64, 0.78, 2.59], [8.13, 9.19, 3.61], [4.17, 8.09, 9.08], [9.78, 0.32, 6.88], [2.33, 5.04, 8.77], [9.07, 2.25, 5.24], [4.42, 4.62, 10.37], [5.25, 1.81, 0.91], [4.78, 5.64, 7.63], [6.4, 7.08, 2.88], [7.91, 3.62, 3.55]], "Ta": [[5.06, 5.82, 3.45], [1.12, 5.57, 10.58], [11.3, 4.13, 2.48], [7.87, 3.98, 5.47], [5.2, 3.73, 0.47], [3.39, 1.56, 2.0], [2.64, 3.51, 5.13], [6.39, 0.1, 1.15], [3.84, 0.49, 10.11], [10.63, 3.35, 8.66], [2.24, 8.76, 9.06], [8.05, 1.24, 6.89], [8.79, 1.95, 3.33], [4.12, 3.96, 8.48]]}}, "density": {"method": "The volume that VASP's r²SCAN+rVV10 gave after the learned potential's quench.", "known_error": "It was 4% from the measured density (root mean square) in 45 oxide glasses and dense films.", "g_per_cm3": 5.59}, "thermal_conductivity": {"method": "Calculated by the harmonic theory of Allen and Feldman, in r²SCAN+rVV10 without spin, by our plane-wave PAW DFT code. That relaxed the cell's atoms again at its volume, to 0.003 eV/Å, and found its force constants by perturbation theory, at 500 eV and Γ. They were interpolated to 4×4×4 wavevectors, with the long-ranged forces of the Born charges. A mode's diffusivity sums its couplings to the others by the heat flux, and we gave that sum's delta function a Gaussian's standard deviation of 1.1 meV, which is four spacings of the lower half of the modes. The modes have Bose–Einstein statistics, and the structure is frozen at every temperature. Anharmonicity, the long free paths of sound waves, any electrons' heat and a film's interfaces are left out.", "known_error": "It usually reads low, and it failed its check on films. For about 55 bulk oxide glasses at room temperature, it gave a median 0.8 of the measured value, and 0.65 to 1.1 for eight in ten. About a quarter of those were measured as diffusivities, which we multiplied by our own heat capacities. For 19 oxide and nitride films the median was 0.8 too, but that range was 0.5 to 1.6, and it predicted the changes between one laboratory's films no better than assuming none. In–Zn and In–Ga–Zn oxides read 0.45 to 0.75, and no oxide of Hf or Zr could be checked. Other temperatures are nearly unchecked, and the cold values can be much lower still, as Si₃N₄'s was at 100 K.", "cautions": ["Some of these results are doubtful; see the notes after them."], "at_300_k_w_per_m_k": 0.637, "along_x_y_and_z_at_300_k_w_per_m_k": [0.633, 0.692, 0.585], "by_temperature_w_per_m_k": {"100 K": 0.343, "150 K": 0.457, "200 K": 0.536, "250 K": 0.594, "300 K": 0.637, "400 K": 0.693, "500 K": 0.727, "600 K": 0.748}, "notes_on_the_results": {"cautions": ["In this cell, some interpolated modes away from Γ are imaginary, and are left out."]}}, "dielectric_response": {"method": "Perturbation theory in r²SCAN+rVV10 by our DFT code, on a shifted 2×2×2 mesh, with the ions' part from the harmonic modes at Γ. One soft mode can dominate that part in a cell.", "known_error": "These weren't themselves checked against measurements. In 356 oxide cells both constants were a median 2% above those of a method in VASP, whose static constant erred by about 25% against measured oxides. That one was 1.6 to 1.8 times too high for five of nine films with much La or Zr, and only 0.4 to 0.6 of the four highest measured constants, those of Nb₂O₅, SrTa₂O₆, LaLuO₃ and a bismuth borate.", "electronic_dielectric_constant": 4.11, "static_dielectric_constant": 19.0, "mean_born_charges_e": {"Ge": 4.29, "Nb": 5.98, "O": -2.43, "Ta": 6.26}}, "run_times": ["r²SCAN+rVV10 relaxation, perturbation theory with a field and Allen–Feldman sums in our DFT code (97 atoms): 562 s on 16 vCPUs (AMD EPYC)."]}